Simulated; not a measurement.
{"material": "amorphous SiO₂/largely crystalline HfO₂ with an oxide layer of 75% Nb and 25% Ta", "family": "dipole layers between amorphous silica and largely crystalline hafnia", "design": {"dopant": "Ta", "codopant": "Nb", "share": 75}, "added_cations_1e14_per_cm2": {"Nb": 5.44, "Ta": 1.81}, "method": "Learned potentials made this structure. NEP89 quenched the two films, and PET-MAD relaxed them, and then, with every mass set to 25 u, melted the middle of the stack at 5000 K, held it at 3200 K for 4.5 ps, cooled it to 1400 K in 9 ps and then to 100 K, and relaxed it. r²SCAN at 500 eV (PAW, Γ point, dipole correction) then relaxed it for up to 12 steps, towards 0.12 eV/Å. Atoms tagged 0 stayed where the potentials put them, and those tagged 2 moved as one body. The undoped stacks' and crystalline oxides' values were calculated beforehand in the DFT code, with the same PAW files. A threshold shift is the vacuum step of a blank, which is the same stack with a layer of HfO₂, less this stack's.", "check_against_measurements": "This method missed its check: for six elements, differences between mean shifts were 0.32 V off, where 0.25 was allowed and predicting no change gives 0.44. That supports a large change's direction, and not its size. The other quantities are unchecked. No measured shift was compared for Nb.", "limits": "There is no silicon channel, gate metal or fixed charge, and the layer was put at the interface by hand. The potentials have no explicit long-range electrostatics. PET-MAD's energies favour large dipoles more than r²SCAN's do, so it probably exaggerates differences between layers. The slab's free faces can set its gap. The melt's height is fixed by an assumed volume for each oxide, which the added thickness mostly repeats.", "note": "This is one small glass. Its step scatters from glass to glass by 0.6 to 1.2 V, depending on the layer, so only the mean of many is a prediction. A state's shares are as the DFT code divides it among the atoms, and another division would give other shares.", "zero_of_the_shifts": "The blank only adds HfO₂ to HfO₂, which should shift nothing, yet its vacuum step lies 0.26 ± 0.05 V from that of the stack with no layer, for an unknown cause. So the zero of these shifts is unsure by about that much, and those from the blank were mostly more negative than the measured ones.", "threshold_shift_of_all_cells_V": {"mean": -0.292, "standard_error": 0.065, "cells": 128, "mean_from_the_stack_with_no_layer": -0.027}, "r2SCAN": {"vacuum_step_hafnia_less_silica_eV": -0.693, "slab_gap_eV": 2.773, "highest_filled_state_shares": {"Si": 0.0, "O": 0.95, "Hf": 0.05, "Nb": 0.0, "Ta": 0.0}, "lowest_empty_state_shares": {"Si": 0.0, "O": 0.33, "Hf": 0.03, "Nb": 0.53, "Ta": 0.11}, "threshold_shift_V": -0.833, "largest_force_left_eV_per_angstrom": 0.118, "dopants": {"Nb": {"effective_coordination_number": 4.5, "oxygen_bond_angstrom": 1.915, "share_of_its_oxygens_on_Si": 0.19, "share_of_its_oxygens_on_Hf": 0.63}, "Ta": {"effective_coordination_number": 5.11, "oxygen_bond_angstrom": 1.935, "share_of_its_oxygens_on_Si": 0.18, "share_of_its_oxygens_on_Hf": 0.36}}, "Si_O_Si_bridges": 44, "oxygens_on_one_Si": 8, "O_O_bonds": 0}, "structure_from_the_learned_potentials": {"cell_angstrom": [10.5, 10.5, 30.0], "elements": "Si Si O O Si O Si O Si Si O O O O O O Si O O Si O O Si O O O O O Si O O O O Si O O Si Si O O Si O Si Si O O Si Si O O O O O O Si O O O O O O O Si O O Si O Si Si O O Si O O O Hf Hf O Hf Hf O Hf Hf O O O O O O Hf O O O O O O O O O Hf Hf O O O Hf Hf O O O Hf O O O O Hf O Hf O O Hf Hf O Hf Hf Hf Hf O O O O O Hf O Hf O O O O O Hf O O O Hf O O O Nb Nb O O O Nb O O Ta Nb O O O Ta O O Nb O O O Nb O O O O", "tags": "1010111100011110001000011011000000011001111000111010100111000110000100011122122211121221221112212221211211121222212111221211212111222211212111221111111111111111111111111111", "positions_angstrom": [[0.538, 4.103, 11.631], [3.743, 7.962, 6.255], [10.014, 7.911, 13.023], [6.683, 7.696, 8.15], [9.603, 6.683, 12.038], [1.294, 7.845, 9.584], [6.916, 10.053, 11.697], [2.712, 5.624, 9.305], [7.82, 4.75, 7.308], [2.595, 2.684, 7.585], [5.491, 1.182, 6.422], [7.806, 9.934, 17.4], [8.143, 6.127, 12.459], [1.442, 1.817, 14.18], [6.175, 9.813, 10.274], [7.615, 5.301, 8.827], [2.109, 6.927, 8.565], [10.08, 1.79, 8.421], [6.231, 6.667, 10.64], [6.416, 6.373, 9.035], [4.412, 10.348, 8.384], [3.906, 3.559, 7.904], [4.159, 0.345, 6.847], [8.22, 0.468, 11.419], [5.904, 0.394, 12.657], [9.396, 4.462, 7.145], [4.364, 2.651, 12.702], [4.281, 1.031, 10.7], [6.806, 7.455, 6.539], [1.114, 6.364, 7.433], [6.284, 1.548, 8.918], [2.072, 2.208, 9.021], [2.573, 7.153, 5.403], [4.028, 4.717, 9.025], [5.128, 5.672, 8.372], [0.178, 3.818, 10.069], [10.214, 8.204, 9.63], [6.64, 1.864, 7.353], [7.368, 5.939, 6.283], [2.064, 3.621, 11.803], [2.318, 0.472, 14.291], [0.318, 5.63, 12.076], [9.828, 0.272, 11.448], [9.496, 8.738, 6.611], [3.752, 9.564, 5.955], [1.523, 3.654, 6.911], [4.482, 1.085, 12.307], [0.552, 2.31, 9.572], [4.366, 4.101, 10.49], [0.493, 5.216, 5.215], [7.219, 8.566, 12.237], [6.892, 3.44, 7.076], [10.035, 3.27, 12.602], [9.544, 8.254, 8.172], [1.056, 6.641, 5.841], [9.412, 7.112, 10.49], [10.138, 9.558, 10.457], [0.313, 1.408, 10.874], [3.296, 7.754, 7.82], [2.926, 1.389, 6.694], [8.011, 1.134, 6.955], [10.006, 0.66, 15.814], [3.644, 3.899, 11.938], [10.473, 7.84, 5.658], [5.292, 7.533, 5.923], [9.605, 1.288, 6.927], [10.063, 10.273, 6.545], [5.285, 0.452, 9.57], [0.107, 3.94, 6.207], [7.954, 8.522, 6.068], [10.096, 2.412, 5.819], [6.798, 6.997, 12.146], [8.416, 9.671, 20.218], [8.272, 2.232, 17.151], [1.954, 4.016, 22.968], [8.674, 0.515, 24.35], [4.571, 0.57, 17.154], [4.672, 7.521, 22.774], [3.427, 0.517, 24.359], [6.088, 2.267, 23.249], [0.987, 8.986, 17.504], [9.349, 3.883, 17.277], [9.658, 0.557, 20.699], [9.925, 4.019, 22.763], [8.56, 2.19, 20.702], [9.924, 0.518, 22.767], [4.723, 2.27, 24.726], [5.884, 9.165, 21.017], [4.673, 0.521, 22.771], [0.841, 5.767, 23.249], [5.706, 2.316, 21.139], [5.662, 7.378, 18.861], [8.214, 5.152, 20.122], [9.922, 7.518, 22.764], [1.953, 7.519, 22.969], [4.365, 9.031, 16.943], [9.971, 2.27, 24.723], [7.531, 9.268, 24.773], [7.531, 5.763, 24.778], [1.198, 0.332, 16.832], [6.088, 9.267, 23.251], [5.989, 0.886, 15.844], [5.584, 0.2, 18.892], [2.281, 2.267, 24.785], [7.018, 9.146, 19.058], [4.67, 0.546, 20.698], [10.456, 3.5, 18.93], [2.282, 9.268, 24.784], [3.382, 9.389, 20.719], [3.426, 7.517, 24.361], [7.203, 0.517, 22.958], [4.673, 4.025, 22.774], [1.953, 0.517, 22.971], [8.192, 9.733, 14.665], [0.84, 2.267, 23.253], [3.713, 4.274, 15.315], [4.44, 3.928, 20.655], [5.828, 5.878, 21.08], [9.972, 9.263, 24.724], [8.677, 7.514, 24.35], [9.591, 3.862, 20.756], [7.53, 2.265, 24.772], [1.739, 9.264, 19.518], [4.503, 7.514, 20.683], [0.84, 9.266, 23.252], [1.792, 5.846, 19.468], [7.203, 4.017, 22.959], [3.318, 7.179, 15.208], [8.226, 7.474, 18.474], [10.187, 0.196, 13.022], [7.2, 7.515, 22.966], [3.426, 4.017, 24.36], [9.972, 5.764, 24.72], [8.676, 4.014, 24.348], [0.639, 5.321, 20.984], [4.359, 2.588, 17.461], [4.723, 5.768, 24.735], [10.445, 5.776, 17.566], [2.28, 5.768, 24.78], [1.663, 2.179, 19.382], [0.54, 7.533, 19.404], [2.731, 0.434, 18.463], [4.725, 9.27, 24.73], [6.086, 5.765, 23.257], [3.306, 2.064, 20.58], [2.738, 5.698, 17.409], [9.815, 7.97, 15.884], [10.03, 2.298, 14.197], [6.868, 5.666, 18.998], [7.714, 4.991, 17.479], [1.366, 9.727, 14.799], [0.692, 9.624, 21.122], [9.902, 9.186, 14.412], [10.098, 3.678, 15.444], [3.774, 5.21, 12.865], [7.843, 0.754, 16.033], [4.025, 7.254, 17.15], [5.476, 4.438, 18.997], [3.079, 7.585, 18.996], [5.342, 6.206, 16.322], [4.444, 5.914, 14.51], [8.255, 1.869, 14.38], [3.028, 0.661, 15.769], [3.057, 3.759, 17.007], [0.323, 0.606, 18.912], [2.701, 3.953, 19.114], [3.323, 0.23, 13.073], [9.98, 7.522, 17.748], [0.643, 2.253, 21.117], [5.81, 6.699, 13.403], [1.603, 2.539, 17.141], [3.308, 5.789, 20.794]]}, "structure_after_r2SCAN": {"cell_angstrom": [10.5, 10.5, 30.0], "elements": "Si Si O O Si O Si O Si Si O O O O O O Si O O Si O O Si O O O O O Si O O O O Si O O Si Si O O Si O Si Si O O Si Si O O O O O O Si O O O O O O O Si O O Si O Si Si O O Si O O O Hf Hf O Hf Hf O Hf Hf O O O O O O Hf O O O O O O O O O Hf Hf O O O Hf Hf O O O Hf O O O O Hf O Hf O O Hf Hf O Hf Hf Hf Hf O O O O O Hf O Hf O O O O O Hf O O O Hf O O O Nb Nb O O O Nb O O Ta Nb O O O Ta O O Nb O O O Nb O O O O", "tags": "1010111100011110001000011011000000011001111000111010100111000110000100011122122211121221221112212221211211121222212111221211212111222211212111221111111111111111111111111111", "positions_angstrom": [[0.606, 4.027, 11.679], [3.743, 7.962, 6.255], [10.114, 7.843, 13.015], [6.683, 7.696, 8.15], [9.676, 6.626, 12.032], [1.317, 7.878, 9.565], [7.019, 10.058, 11.678], [2.707, 5.619, 9.302], [7.82, 4.75, 7.308], [2.595, 2.684, 7.585], [5.491, 1.182, 6.422], [8.212, 9.756, 17.495], [8.201, 6.1, 12.435], [1.697, 1.665, 14.29], [6.272, 9.824, 10.252], [7.615, 5.301, 8.827], [2.109, 6.927, 8.565], [10.08, 1.79, 8.421], [6.263, 6.68, 10.639], [6.416, 6.373, 9.035], [4.412, 10.348, 8.384], [3.906, 3.559, 7.904], [4.159, 0.345, 6.847], [8.322, 0.489, 11.475], [6.026, 0.411, 12.635], [9.396, 4.462, 7.145], [4.45, 2.617, 12.686], [4.326, 0.976, 10.709], [6.806, 7.455, 6.539], [1.114, 6.364, 7.433], [6.284, 1.548, 8.918], [2.072, 2.208, 9.021], [2.573, 7.153, 5.403], [4.028, 4.717, 9.025], [5.128, 5.672, 8.372], [0.179, 3.752, 10.133], [10.226, 8.177, 9.629], [6.64, 1.864, 7.353], [7.368, 5.939, 6.283], [2.144, 3.587, 11.809], [2.561, 0.307, 14.362], [0.364, 5.549, 12.119], [9.917, 0.222, 11.498], [9.496, 8.738, 6.611], [3.752, 9.564, 5.955], [1.523, 3.654, 6.911], [4.586, 1.054, 12.304], [0.561, 2.269, 9.586], [4.4, 4.111, 10.487], [0.493, 5.216, 5.215], [7.317, 8.564, 12.207], [6.892, 3.44, 7.076], [10.19, 3.148, 12.686], [9.544, 8.254, 8.172], [1.056, 6.641, 5.841], [9.498, 7.023, 10.471], [10.114, 9.491, 10.502], [0.403, 1.319, 10.859], [3.296, 7.754, 7.82], [2.926, 1.389, 6.694], [8.011, 1.134, 6.955], [10.288, 0.452, 15.845], [3.719, 3.875, 11.952], [10.473, 7.84, 5.658], [5.292, 7.533, 5.923], [9.605, 1.288, 6.927], [10.063, 10.273, 6.545], [5.319, 0.424, 9.565], [0.107, 3.94, 6.207], [7.954, 8.522, 6.068], [10.096, 2.412, 5.819], [6.874, 6.998, 12.126], [8.84, 9.501, 20.282], [8.674, 2.04, 17.303], [2.42, 3.816, 23.051], [9.14, 0.315, 24.432], [4.869, 0.373, 17.24], [5.139, 7.321, 22.857], [3.893, 0.317, 24.442], [6.554, 2.067, 23.332], [1.353, 8.823, 17.565], [9.732, 3.711, 17.381], [10.087, 0.374, 20.784], [10.391, 3.819, 22.846], [9.004, 2.013, 20.813], [10.39, 0.318, 22.85], [5.189, 2.071, 24.808], [6.332, 8.967, 21.083], [5.139, 0.321, 22.854], [1.307, 5.567, 23.332], [6.146, 2.114, 21.214], [6.063, 7.163, 18.914], [8.675, 4.979, 20.226], [10.388, 7.318, 22.847], [2.42, 7.319, 23.052], [4.763, 8.827, 17.041], [10.438, 2.07, 24.806], [7.998, 9.068, 24.856], [7.997, 5.563, 24.861], [1.463, 0.178, 16.922], [6.554, 9.067, 23.334], [6.308, 0.718, 15.97], [5.949, -0.014, 18.936], [2.747, 2.068, 24.868], [7.438, 8.955, 19.135], [5.13, 0.34, 20.787], [10.893, 3.391, 19.019], [2.748, 9.068, 24.867], [3.823, 9.204, 20.778], [3.892, 7.318, 24.444], [7.669, 0.317, 23.041], [5.139, 3.825, 22.857], [2.419, 0.318, 23.054], [8.422, 9.593, 14.767], [1.306, 2.067, 23.336], [3.993, 4.126, 15.354], [4.861, 3.689, 20.731], [6.307, 5.72, 21.143], [10.438, 9.064, 24.807], [9.143, 7.314, 24.433], [10.03, 3.68, 20.859], [7.996, 2.065, 24.855], [2.174, 9.053, 19.578], [4.942, 7.318, 20.771], [1.306, 9.067, 23.335], [2.232, 5.644, 19.586], [7.67, 3.817, 23.042], [3.576, 7.038, 15.357], [8.631, 7.275, 18.565], [10.346, 0.125, 13.053], [7.666, 7.315, 23.048], [3.892, 3.817, 24.443], [10.438, 5.565, 24.804], [9.142, 3.815, 24.431], [1.096, 5.149, 21.1], [4.706, 2.414, 17.52], [5.189, 5.568, 24.818], [10.812, 5.617, 17.509], [2.746, 5.568, 24.863], [2.074, 1.996, 19.45], [0.963, 7.315, 19.422], [3.073, 0.246, 18.514], [5.191, 9.07, 24.813], [6.552, 5.565, 23.34], [3.757, 1.84, 20.6], [3.165, 5.501, 17.52], [10.143, 7.861, 15.933], [10.277, 2.139, 14.26], [7.284, 5.471, 19.135], [8.085, 4.795, 17.587], [1.601, 9.556, 14.784], [1.141, 9.436, 21.17], [10.126, 9.063, 14.463], [10.414, 3.491, 15.531], [3.871, 5.151, 12.922], [8.161, 0.607, 16.166], [4.43, 7.057, 17.238], [5.9, 4.22, 19.102], [3.496, 7.387, 19.102], [5.679, 6.031, 16.279], [4.652, 5.808, 14.547], [8.506, 1.748, 14.525], [3.316, 0.422, 15.83], [3.406, 3.57, 17.051], [0.67, 0.476, 18.956], [3.111, 3.758, 19.19], [3.512, 0.131, 13.096], [10.367, 7.342, 17.786], [1.094, 2.062, 21.189], [5.9, 6.697, 13.388], [1.943, 2.363, 17.212], [3.769, 5.582, 20.883]]}, "run_times": ["melt and quench of 2 cells with the learned potential PET-MAD, 64 runs (172 atoms): 2,526 to 6,703 s each on 4 vCPUs (AMD EPYC, Intel Xeon).", "r²SCAN relaxation, 128 runs (172 atoms): 105 to 1,336 s each on 16 vCPUs (AMD EPYC, Intel Xeon).", "HSE06 single point, 4 runs (172 atoms): 536 to 884 s each on 16 vCPUs (AMD EPYC)."]}